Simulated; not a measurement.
{"formula": "BaFe12O19", "space_group": "P6_3/mmc", "property": "refractive index and optical absorption", "method": {"name": "r²SCAN+U by independent particles, moved to HSE06's gap, without excitons, local fields, phonons or spin–orbit coupling", "program": "dft", "known_error": "We have no test on magnets, and in our tests on 54 other crystals with direct gaps over 1.2 eV, it missed the refractive index measured below the gap by 3% on average."}, "notes": ["In a magnet one shift for all transitions is crude, and those within an ion's own shell, which colour many such crystals, are missing.", "The onsets share the error of HSE06's gap. In our tests on 44 magnetic insulators of 3d metals, HSE06 missed the measured gap, mostly an edge of absorption, by 0.7 eV on average, and was usually too wide.", "The remaining notes are on the crystal's structure and ground state.", "In our tests on oxides, the gap in r²SCAN with a U missed measured ones by 0.5 eV on average, and was about as often too wide as too narrow.", "r²SCAN+U can choose the wrong magnetic order, or give one to a crystal that really has none."], "values": {"refractive_index_at_long_wavelengths": 2.28, "electronic_permittivity": 5.18, "refractive_index_at_589_nm": 2.41, "refractive_index_at_589_nm_by_polarisation": {"across c": 2.44, "along c": 2.34}, "birefringence_at_long_wavelengths": 0.085, "birefringence_at_589_nm": 0.098, "abbe_number": 12, "onset_of_direct_absorption_at_1_per_μm_eV": 3.17, "onset_above_band_gap_eV": 0.49, "onset_of_direct_absorption_at_10_per_μm_eV": 3.39, "direct_absorption_at_589_nm_per_μm": 0, "efficiency_of_an_ideal_solar_cell_0.5_μm_thick_by_direct_absorption_percent": 2.5}, "structure": {"cell": {"a": 5.912, "c": 23.184}, "sites": [["Ba", "2c", "1/3", "2/3", 0.25], ["Fe", "2a", 0, 0, 0], ["Fe", "2b", 0, 0, 0.25], ["Fe", "4f", "1/3", "2/3", 0.5273], ["Fe", "4f", "1/3", "2/3", 0.6904], ["Fe", "12k", 0.1686, 0.3372, 0.1083], ["O", "4e", 0, 0, 0.1514], ["O", "4f", "1/3", "2/3", 0.0548], ["O", "6h", 0.818, 0.636, 0.25], ["O", "12k", 0.1566, 0.3132, 0.5521], ["O", "12k", 0.4977, -0.0046, 0.1494]], "relaxed_in": "r²SCAN+U (U = 2.5 eV on Fe)", "starting_structure": "a measured one from the Crystallography Open Database"}, "ground_state": {"method": "r²SCAN+U", "program": "dft", "energy_above_hull_meV_per_atom": 0, "magnetic_order": "ferrimagnetic"}, "notes_on_the_results": {"notes": ["Every transition is moved up by 0.91 eV, which makes the least direct gap 3.10 eV, as in HSE06. The band gap in HSE06 is 2.68 eV, and without a phonon or the flip of a spin nothing is absorbed between the two.", "The transition across r²SCAN+U's least direct gap, at Γ, is forbidden or nearly so: its Kane energy 2|p|²/m is under 0.01 eV. The first transition at that point whose mean Kane energy is 1 eV or more lies 0.48 eV higher.", "Some polarisation reaches 1 per μm at 3.13 eV, and at 3.23 eV all of them do, a spread of 0.10 eV. By axis, it is first reached at 3.23 eV across c and 3.13 eV along c.", "Up to 10 eV, the mean ε₂, smoothed by 0.1 eV, has peaks of 5.9 at 4.2 eV and 6.8 at 5.3 eV.", "Sunlight (AM1.5G) offers 4.2 mA/cm² above the band gap of 2.68 eV, of which a film 500 nm thick on a mirror, with no reflection at its front, absorbs 1.2 by direct transitions. With only the radiative loss of a perfect absorber with that gap, a film's efficiency would be 2.5%."]}, "run_times": {"this_property": ["HSE06 single point (64 atoms, 9 k-points, spin-polarised): 57 s on 32 vCPUs (AMD EPYC).", "r²SCAN+U single point with independent-particle optics, 2 runs (64 atoms, 98 k-points, spin-polarised): 3.1 min (1 k-point for the optics, 215 empty bands) and 1.9 h (294 empty bands, k·p interpolation between the k-points) on 16 vCPUs (AMD EPYC).", "Together these used 32 vCPU-hours."]}}